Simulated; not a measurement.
{"series": "F in place of O, in a stack of orthorhombic Hf₀.₅Zr₀.₅O₂ between W(001) electrodes, by its depth", "what_changes": "its depth", "about": "These values are gathered from the members' own records, and the series may have further members that aren't given here. A pair of members is compared in the methods that have both. The methods disagree on it if two put it in opposite orders, each by more than any stated margin, and it's otherwise too close to tell if one is within that margin. Signs are counted likewise. A percentage is null where the mean size is within the margin. Agreement between methods doesn't show that they're right.", "quantities": [{"quantity": "the formation energy at the electrode's Fermi level, with atoms from their elements, in eV"}, {"quantity": "the shift of the electron barrier at the nearer interface, in eV", "methods_and_checks": ["Plane-wave PAW DFT, with waves that fade out about a cutoff of 510 eV and end at 561, a shifted 2×2×1 k-mesh and 0.2 eV of Gaussian smearing, extrapolated to none. The meta-GGA r²SCAN relaxed all the atoms, and so did the screened hybrid HSE06 for a defect that was put over 3.5 Å into the oxide. The other values, with the meta-GGA LAK's and the GGA PBEsol's, are single points on r²SCAN's structures. Each functional's last run had a search for lower electronic states, and a free spin unless a note says otherwise. A hybrid gives the oxide the widest gap of these, and is the least suited to the metal. Against 10 measured barriers for electrons, in stacks with stoichiometric interfaces, HSE06 was 1.34 eV off on average (42% of their size), mostly too low. That failed our check, as it did no better between like cases than predicting no change. Against 8 measured barriers for electrons, in stacks with oxidised interfaces, HSE06 was 0.80 eV off on average (25% of their size), mostly too low. That failed our check, as it did no better between like cases than predicting no change. A defect's shift of the barrier had the measured sign in 9 of 9 cases in HSE06, as a median over sites, though 7 of those medians were under 0.1 eV. No formation energy or size of a shift was checked. The cell is neutral, so any charge on the defect comes from the electrodes, whose Fermi level sets it. Every value is for this cell's 7.5 × 10¹³ defects per cm², with no correction to a lone defect. Inside the oxide that density favours smaller charges, lowers a positive defect's levels and raises a negative one's. No value has vibrations or temperature. At interface 2 the electrode has drawn O outwards, so that the oxide's outer layers there are rebuilt and have O vacancies of their own."], "members": [{"member": "2.1 Å from the electrode's outer plane at interface 1, where O82 had two Hf and one W", "note": "In PBEsol the oxide's inner atoms hold a little charge at the Fermi level, in the tails of the electrode's states or in states of their own.", "HSE06": -0.09, "LAK": -0.07, "r²SCAN": -0.07, "PBEsol": -0.05}, {"member": "2.2 Å from the electrode's outer plane at interface 2, where O258 had two Zr and one W", "note": "In PBEsol the oxide's inner atoms hold a little charge at the Fermi level, in the tails of the electrode's states or in states of their own.", "HSE06": 0.01, "LAK": 0.01, "r²SCAN": 0.0, "PBEsol": 0.0}], "agreement": {"margin": 0.02, "all methods": {"on_each_member's_sign": {"agree": 1, "disagree": 0, "too_close_to_tell": 1}, "on_each_pair's_order": {"agree": 1, "disagree": 0}}, "LAK against HSE06": {"on_each_member's_sign": {"agree": 1, "disagree": 0, "too_close_to_tell": 1}, "on_each_pair's_order": {"agree": 1, "disagree": 0}, "mean_difference": 0.01, "mean_absolute_difference_as_percent_of_the_mean_size": 20.0, "mean_absolute_difference_in_changes_between_members_as_percent_of_their_mean_size": 20.0}, "r²SCAN against HSE06": {"on_each_member's_sign": {"agree": 1, "disagree": 0, "too_close_to_tell": 1}, "on_each_pair's_order": {"agree": 1, "disagree": 0}, "mean_difference": 0.005, "mean_absolute_difference_as_percent_of_the_mean_size": 30.0, "mean_absolute_difference_in_changes_between_members_as_percent_of_their_mean_size": 30.0}, "PBEsol against HSE06": {"on_each_member's_sign": {"agree": 1, "disagree": 0, "too_close_to_tell": 1}, "on_each_pair's_order": {"agree": 1, "disagree": 0}, "mean_difference": 0.015, "mean_absolute_difference_as_percent_of_the_mean_size": 50.0, "mean_absolute_difference_in_changes_between_members_as_percent_of_their_mean_size": 50.0}}}]}